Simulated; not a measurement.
{"formula": "CaCN2", "space_group": "R-3m", "property": "point defect", "of": {"defect": "Li on Ca's site"}, "method": {"name": "HSE06 supercell at one k-point, with the atoms held where r²SCAN left them after a search in PBEsol, and corrected for its size", "program": "VASP 6.6.1, with our DFT code for the band gap and the permittivities, and pydefect 0.10.1 for the correction", "known_error": "Only two deep acceptors' levels were checked, which were 0.06 and 0.13 eV deeper than measured; it binds localised holes less deeply than our study in r²SCAN, by up to 2 eV in the widest gaps."}, "notes": ["Charges from +1 to −1 were calculated, in a supercell of 64 atoms whose images lie 9.8 Å apart. There, at one mean-value k-point, away from Γ, VASP relaxed five defect structures with PBEsol, and then, with r²SCAN, the best at each charge that the defect held. A relaxation stops, often at its first step in the second functional, once it is predicted to gain under 4 meV more in the first or 8 meV in the second, and that gain is counted. One that runs out of steps may have up to 50 meV left. The size correction (after Kumagai and Oba) uses a static permittivity of 6.1 to 10.3 by axis.", "Only the nearest neighbours are listed, so longer bonds may be left out.", "The remaining notes are on the crystal's structure and ground state.", "The gap in r²SCAN is typically 20 to 30% too narrow, by our tests."], "caution": "Some of these results are doubtful; see the notes after them.", "structure": {"cell": {"a": 3.683, "c": 14.795}, "sites": [["Ca", "3a", 0, 0, 0], ["C", "3b", 0, 0, 0.5], ["N", "6c", 0, 0, 0.417]], "relaxed_in": "r²SCAN", "starting_structure": "a measured one from the Crystallography Open Database"}, "values": {"host_band_gap_eV": 4.82, "stable_charges": [0, -1], "further_charges_may_be_stable": true, "transition_levels": [{"charges": "0/-1", "above_valence_band_eV": null, "below_conduction_band_eV": null}]}, "ground_state": {"method": "r²SCAN", "program": "our DFT code", "energy_above_hull_meV_per_atom": 0, "magnetic_order": "none"}, "notes_on_the_results": {"notes": ["VASP then ran HSE06 on two of the defect's structures and on the perfect cell, with the atoms held. Those are the states that were stable in r²SCAN or might become so, and the hybrid hasn't tested any other charge. The valence-band top is the perfect cell's highest level, moved by r²SCAN's step from its k-point to the true top, and the gap of 4.8 eV is HSE06's by our DFT code.", "As the Fermi level rises through the gap, the defect's charge goes from 0 to −1. (0/−1) isn't settled: at a charge of 0, the study in r²SCAN, with self-interaction taken out, traps its hole, and the hybrid binds it less than that study does, and by under 0.6 eV if at all, on a structure from that study. It isn't known whether the defect can turn positive.", "Counting from the valence-band top, the study from r²SCAN's energies, in the same gap, has (0/−1) at 0.95 eV. That study's energy at a charge of 0 isn't plain r²SCAN's, whose self-interaction tends to spread a carrier. The trapped hole's energy is taken from its orbital, as calculated in the same structure without that carrier.", "At a charge of −1, it has 6 N at 2.37 to 2.57 Å, where Ca had 6 N at 2.46 Å.", "With self-interaction taken out, the study in r²SCAN traps a hole 0.95 eV from the valence-band top, at a charge of 0. Methods can differ by half an eV or more on such a carrier, even on one structure.", "These further numbers aren't settled. A state at a charge of 0 isn't counted, since a carrier is bound less than in r²SCAN with its self-interaction taken out. If it is counted, then by HSE06's own states, at 0 and −1, (0/−1) lies 0.29 eV above the valence-band top.", "No starting structure put a second hole into the first one's distortion, so a state with two may lie lower than any here, which would deepen its level or add one.", "HSE06 often makes so wide a gap too narrow, by a few tenths of an eV or, in the widest, by over 2 eV, so levels may lie further from one edge or both than is given, and one just inside the true gap may be missed."]}, "run_times": {"this_property": ["Our DFT code, r²SCAN single point (4 atoms, 196 k-points): 3 s on 4 vCPUs (AMD EPYC).", "Our DFT code, HSE06 single point with band energies (4 atoms, 108 k-points, bands at 3 k-points): 8 s on 16 vCPUs (AMD EPYC).", "Our DFT code, r²SCAN single point with band energies (4 atoms, 320 k-points, bands at 4 k-points): 5 s on 4 vCPUs (AMD EPYC).", "Our DFT code, r²SCAN DFPT Γ-point phonons, permittivity and Born charges with their ground state (4 atoms, 196 k-points, further k-points of its own for the field's response): 13 s on 4 vCPUs (AMD EPYC).", "pydefect, finite-size charge corrections, 9 runs: 2 to 5 s each on 4 vCPUs (AMD EPYC), summing to 31 s.", "Its runs, timed or not, include those on the perfect crystal, and the semilocal search for the defect's structures."]}}